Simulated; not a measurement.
{"material": "Cr₃Si on c-BN(110)", "family": "contacts to nitride semiconductors", "design": {"semiconductor": "c-BN", "face": "(110)", "contact": "Cr3Si"}, "name": "Cr₃Si on c-BN(110)", "semiconductor": "c-BN", "semiconductor_face": "(110)", "contact": "Cr3Si", "contact_structure": "A15", "contact_space_group": "Pm-3n", "spin": "none, so any magnetic order is left out", "terminating_element": null, "segregated_element": null, "method": "Periodic cells of alternating semiconductor and contact, each with two interfaces and its own orientation of the contact, which takes the strain. The learned potential PET-MAD chose each cell's endings and arrangement. Our DFT code then relaxed all but the semiconductor's middle in r²SCAN (PAW, 480 eV). A barrier joins r²SCAN's Fermi level to the bulk's HSE06 band edges through the electrostatic potential in that middle, with spin–orbit coupling in the valence edge. It and the interface energy are means of the cell's two interfaces. The interface energy is against the bulk semiconductor and the strained contact, whose strain energy is the learned potential's, at the chemical potentials given, which are in the middle of any range that is left free, and against the pure element for any added atoms. That with no reservoir has each cell at the potentials that favour it least, of those that the two crystals allow. A relaxation has settled once its forces are under 0.12 eV/Å and the next step promises under 0.03 eV, or once they are under 0.35 eV/Å and two steps have gained under 0.03 eV.", "check_against_measurements": {"summary": "This method failed its comparison with measurements on such contacts. Against published electron barriers of 13 contacts on GaN and AlN, it was 1.16 eV off (root mean square), though studies of n-type and p-type layers differ by more than that among themselves. Within one study, the difference between two contacts was 1.00 eV off, which is worse than the 0.42 eV of predicting none. AlGaN₂, BN, most compounds and interface energies are unchecked. That comparison came before the search was made to favour stoichiometric faces, and a rerun of most of its cases was still worse than predicting none. The calculated gaps of GaN and AlN are 3.15 and 5.61 eV, against a measured 3.43 (Liu et al., MRS Proceedings) and 6.02 (Physical Review B 82, 075208, 2010). So these values are this method's, and aren't known to be a real contact's.", "properties": {}}, "notes": ["with one cell, the barrier is that of the arrangement found, and another search could give a different one", "every interface is clean and at 0 K; the search lets the outer 3 to 4 Å of each crystal mix, which for a reactive metal can take up most or all of the contact, as that may be only 11 Å thick", "the search is short and can miss the lowest arrangement, and the barriers have no image lowering or band bending", "the k-mesh is shifted to leave out the zone's centre, so states at a band's very edge aren't sampled; a negative barrier means that the Fermi level lies in the band, and its size is rough", "VASP supplied the band edges' small steps from the k-mesh to the true extrema, and the spin–orbit shift", "in choosing the cells, any more or less N than a stoichiometric face has was priced at whichever end of the semiconductor's range of chemical potentials favours it least"], "electron_barrier_eV": 3.17, "hole_barrier_eV": 2.61, "hse06_band_gap_eV": 5.78, "interface_energy_J_per_m2": 4.28, "interface_energy_with_no_reservoir_J_per_m2": 4.42, "values_are": "means over the cells", "cells_without_a_result": 0, "barrier_standard_error_eV": 0.27, "barrier_standard_error_is": "from the 0.27 eV by which such a contact's cells usually scatter", "chemical_potentials_against_the_elements_eV": {"B": -1.32, "N": -1.32, "Cr": -0.23, "Si": -0.7}, "cells": [{"contact_face": "(110)", "contact_strains_percent": [-1.2, -1.2], "area_angstrom2": 27.7, "formula": "B48Cr26N48Si8", "electron_barrier_eV": 3.17, "hole_barrier_eV": 2.61, "interface_energy_J_per_m2": 4.28, "k_mesh": [6, 4, 1], "largest_force_eV_per_angstrom": 0.302, "relaxation_settled": true, "thickest_mixed_layer_angstrom": 0.0, "contact_atoms": 34, "contact_atoms_over_3.6_angstrom_from_the_semiconductors": 22, "structure_from_the_learned_potential": {"lattice_angstrom": [[2.555, 3.613, 0.0], [-5.11, 3.613, 0.0], [2.559, -0.005, 34.525]], "species": ["Cr", "Cr", "Cr", "Cr", "Si", "Si", "Cr", "Cr", "Cr", "Cr", "N", "N", "B", "B", "N", "B", "N", "B", "B", "N", "B", "N", "N", "B", "N", "N", "B", "B", "B", "N", "B", "N", "B", "N", "B", "N", "N", "B", "N", "B", "N", "N", "N", "B", "B", "B", "N", "N", "N", "B", "B", "B", "N", "N", "N", "B", "B", "B", "N", "N", "N", "B", "B", "B", "N", "N", "N", "B", "B", "B", "N", "N", "N", "B", "B", "B", "N", "B", "N", "N", "B", "B", "N", "N", "B", "B", "N", "B", "B", "B", "B", "N", "N", "N", "N", "N", "B", "B", "B", "N", "B", "N", "B", "B", "N", "N", "Cr", "Cr", "Cr", "Cr", "Si", "Si", "Cr", "Cr", "Cr", "Cr", "Cr", "Cr", "Si", "Si", "Cr", "Cr", "Cr", "Cr", "Cr", "Cr", "Si", "Si", "Cr", "Cr"], "cartesian_positions_angstrom": [[-1.246, 1.806, -14.083], [0.042, 3.618, -14.076], [-3.816, 4.985, -13.292], [-1.214, 5.88, -13.28], [-1.804, 3.587, -12.524], [1.876, 3.676, -12.489], [-0.036, 2.227, -11.503], [0.061, 5.088, -11.44], [-2.532, 5.408, -11.253], [-3.759, 3.606, -11.046], [-2.601, 2.653, -9.568], [-0.006, 2.697, -9.544], [-1.273, 1.896, -9.542], [1.262, 1.869, -9.525], [-2.51, 6.3, -9.503], [-1.277, 5.407, -9.443], [-1.278, 0.9, -8.33], [0.013, 3.61, -8.31], [0.003, 0.017, -8.289], [-3.825, 4.511, -8.291], [-2.564, 3.596, -8.288], [-1.281, 4.456, -8.267], [0.007, 2.7, -7.019], [-1.272, 1.8, -7.016], [-2.555, 6.328, -7.006], [-2.558, 2.694, -7.017], [1.285, 1.807, -7.001], [-1.284, 5.409, -6.99], [-0.002, 3.6, -5.733], [-1.282, 0.895, -5.745], [0.003, -0.001, -5.726], [-1.281, 4.509, -5.727], [-2.558, 3.603, -5.727], [-3.83, 4.516, -5.732], [-1.279, 1.805, -4.462], [-0.002, 2.701, -4.462], [-2.557, 2.702, -4.462], [-1.282, 5.425, -4.452], [-2.56, 6.322, -4.462], [1.279, 1.809, -4.454], [-1.278, 4.517, -3.194], [-3.832, 4.517, -3.194], [-1.278, 0.903, -3.194], [-2.555, 3.613, -3.194], [-5.11, 3.613, -3.194], [0.0, 3.613, -3.194], [-2.555, 2.71, -1.916], [-2.555, 6.323, -1.916], [0.0, 2.71, -1.916], [-1.278, 5.42, -1.916], [1.278, 1.807, -1.916], [-1.278, 1.807, -1.916], [-1.278, 4.517, -0.639], [-3.832, 4.517, -0.639], [-1.278, 0.903, -0.639], [-2.555, 3.613, -0.639], [0.0, 0.0, -0.639], [0.0, 3.613, -0.639], [-2.555, 2.71, 0.639], [-2.555, 6.323, 0.639], [0.0, 2.71, 0.639], [-1.278, 5.42, 0.639], [-3.832, 5.42, 0.639], [-1.278, 1.807, 0.639], [-1.278, 4.517, 1.916], [-3.832, 4.517, 1.916], [-1.278, 0.903, 1.916], [-2.555, 3.613, 1.916], [-5.11, 3.613, 1.916], [0.0, 3.613, 1.916], [-2.555, 2.71, 3.194], [-2.555, 6.323, 3.194], [0.0, 2.71, 3.194], [-1.278, 5.42, 3.194], [1.278, 1.807, 3.194], [-1.278, 1.807, 3.194], [-1.274, 4.521, 4.467], [0.001, 3.614, 4.459], [-1.279, 0.906, 4.471], [-3.831, 4.514, 4.469], [-0.001, 0.002, 4.463], [-2.548, 3.618, 4.456], [0.005, 2.698, 5.732], [-2.552, 2.709, 5.732], [-1.277, 1.81, 5.731], [-1.271, 5.426, 5.73], [-2.55, 6.318, 5.746], [1.286, 1.804, 5.736], [-0.005, 3.602, 6.989], [-2.548, 3.62, 6.995], [0.002, 0.005, 7.011], [-1.275, 4.519, 6.999], [-1.288, 0.896, 7.013], [-3.824, 4.515, 7.018], [-0.001, 2.657, 8.265], [-2.548, 2.714, 8.282], [-1.286, 1.804, 8.28], [-1.27, 5.441, 8.281], [1.293, 1.815, 8.309], [-2.55, 6.325, 8.32], [-0.002, 3.605, 9.437], [-1.23, 4.498, 9.494], [-2.57, 3.687, 9.515], [0.006, 0.097, 9.532], [-3.838, 4.513, 9.538], [1.229, 4.463, 9.555], [-2.477, 1.805, 11.039], [-1.255, 3.602, 11.247], [1.342, 3.281, 11.434], [-3.865, 4.031, 11.501], [-1.951, 5.481, 12.485], [-0.523, 1.78, 12.517], [0.068, 4.069, 13.276], [-2.538, 3.179, 13.285], [-3.79, 5.421, 14.071], [-5.074, 3.613, 14.077], [-1.238, 2.266, 14.878], [-1.24, 4.968, 14.872], [-3.162, 3.618, 15.672], [0.682, 3.614, 15.672], [0.04, 1.356, 16.462], [-2.518, 5.872, 16.464], [-2.515, 1.809, 17.258], [-1.24, 3.614, 17.263], [-3.796, 4.066, 18.057], [1.32, 3.161, 18.058], [-0.595, 1.806, 18.848], [-1.883, 5.424, 18.848], [-2.518, 3.16, 19.65], [0.041, 4.07, 19.643]]}, "structure_relaxed_in_r2scan": {"lattice_angstrom": [[2.555, 3.613, 0.0], [-5.11, 3.613, 0.0], [2.55, -0.004, 34.568]], "species": ["Cr", "Cr", "Cr", "Cr", "Si", "Si", "Cr", "Cr", "Cr", "Cr", "N", "N", "B", "B", "N", "B", "N", "B", "B", "N", "B", "N", "N", "B", "N", "N", "B", "B", "B", "N", "B", "N", "B", "N", "B", "N", "N", "B", "N", "B", "N", "N", "N", "B", "B", "B", "N", "N", "N", "B", "B", "B", "N", "N", "N", "B", "B", "B", "N", "N", "N", "B", "B", "B", "N", "N", "N", "B", "B", "B", "N", "N", "N", "B", "B", "B", "N", "B", "N", "N", "B", "B", "N", "N", "B", "B", "N", "B", "B", "B", "B", "N", "N", "N", "N", "N", "B", "B", "B", "N", "B", "N", "B", "B", "N", "N", "Cr", "Cr", "Cr", "Cr", "Si", "Si", "Cr", "Cr", "Cr", "Cr", "Cr", "Cr", "Si", "Si", "Cr", "Cr", "Cr", "Cr", "Cr", "Cr", "Si", "Si", "Cr", "Cr"], "cartesian_positions_angstrom": [[-1.236, 1.812, -14.117], [0.038, 3.628, -14.086], [-3.813, 4.999, -13.303], [-1.206, 5.872, -13.286], [-1.805, 3.585, -12.526], [1.866, 3.691, -12.494], [-0.06, 2.222, -11.513], [0.05, 5.084, -11.405], [-2.533, 5.421, -11.253], [-3.776, 3.635, -11.066], [-2.612, 2.667, -9.568], [-0.004, 2.73, -9.563], [-1.265, 1.921, -9.55], [1.256, 1.889, -9.527], [-2.511, 6.329, -9.521], [-1.293, 5.437, -9.45], [-1.275, 0.923, -8.332], [0.009, 3.639, -8.326], [-0.004, 0.039, -8.309], [-3.831, 4.521, -8.291], [-2.563, 3.617, -8.296], [-1.284, 4.481, -8.281], [0.006, 2.719, -7.03], [-1.271, 1.817, -7.031], [-2.551, 6.335, -7.026], [-2.56, 2.703, -7.016], [1.28, 1.822, -7.013], [-1.282, 5.417, -7.013], [-0.001, 3.617, -5.751], [-1.28, 0.907, -5.755], [0.0, 0.009, -5.751], [-1.278, 4.522, -5.744], [-2.556, 3.621, -5.744], [-3.83, 4.522, -5.743], [-1.275, 1.807, -4.474], [-0.002, 2.717, -4.47], [-2.551, 2.714, -4.471], [-1.277, 5.424, -4.467], [-2.555, 6.33, -4.473], [1.275, 1.813, -4.468], [-1.278, 4.517, -3.194], [-3.832, 4.517, -3.194], [-1.278, 0.903, -3.194], [-2.555, 3.613, -3.194], [-5.11, 3.613, -3.194], [0.0, 3.613, -3.194], [-2.555, 2.71, -1.916], [-2.555, 6.323, -1.916], [0.0, 2.71, -1.916], [-1.278, 5.42, -1.916], [1.278, 1.807, -1.916], [-1.278, 1.807, -1.916], [-1.278, 4.517, -0.639], [-3.832, 4.517, -0.639], [-1.278, 0.903, -0.639], [-2.555, 3.613, -0.639], [0.0, 0.0, -0.639], [0.0, 3.613, -0.639], [-2.555, 2.71, 0.639], [-2.555, 6.323, 0.639], [0.0, 2.71, 0.639], [-1.278, 5.42, 0.639], [-3.832, 5.42, 0.639], [-1.278, 1.807, 0.639], [-1.278, 4.517, 1.916], [-3.832, 4.517, 1.916], [-1.278, 0.903, 1.916], [-2.555, 3.613, 1.916], [-5.11, 3.613, 1.916], [0.0, 3.613, 1.916], [-2.555, 2.71, 3.194], [-2.555, 6.323, 3.194], [0.0, 2.71, 3.194], [-1.278, 5.42, 3.194], [1.278, 1.807, 3.194], [-1.278, 1.807, 3.194], [-1.282, 4.516, 4.465], [-0.003, 3.614, 4.466], [-1.283, 0.905, 4.466], [-3.834, 4.519, 4.467], [-0.003, 0.005, 4.471], [-2.559, 3.612, 4.471], [-0.006, 2.714, 5.74], [-2.565, 2.712, 5.743], [-1.286, 1.812, 5.743], [-1.288, 5.422, 5.746], [-2.559, 6.336, 5.75], [1.277, 1.811, 5.75], [-0.011, 3.612, 7.01], [-2.563, 3.621, 7.014], [-0.001, 0.015, 7.028], [-1.286, 4.524, 7.025], [-1.29, 0.898, 7.019], [-3.832, 4.524, 7.028], [-0.018, 2.676, 8.279], [-2.561, 2.708, 8.292], [-1.291, 1.807, 8.299], [-1.287, 5.452, 8.308], [1.277, 1.833, 8.322], [-2.556, 6.339, 8.321], [-0.013, 3.629, 9.448], [-1.237, 4.512, 9.517], [-2.578, 3.686, 9.527], [0.007, 0.107, 9.545], [-3.839, 4.526, 9.555], [1.222, 4.475, 9.574], [-2.504, 1.823, 11.063], [-1.258, 3.607, 11.25], [1.323, 3.268, 11.402], [-3.896, 4.022, 11.509], [-1.971, 5.491, 12.49], [-0.532, 1.771, 12.521], [0.067, 4.059, 13.282], [-2.54, 3.186, 13.298], [-3.8, 5.428, 14.081], [-5.073, 3.614, 14.111], [-1.24, 2.274, 14.89], [-1.23, 4.975, 14.874], [-3.155, 3.63, 15.683], [0.676, 3.624, 15.683], [0.032, 1.368, 16.486], [-2.516, 5.881, 16.481], [-2.52, 1.824, 17.271], [-1.244, 3.629, 17.291], [-3.793, 4.074, 18.081], [1.309, 3.175, 18.077], [-0.602, 1.818, 18.879], [-1.877, 5.437, 18.879], [-2.507, 3.17, 19.689], [0.037, 4.083, 19.674]]}}], "notes_on_the_results": {"notes": ["the search could add or remove atoms at the chemical potentials given, as if from a reservoir, and the interface energy includes what that gained; had the two crystals been their only source, with pure elements left over, the same cells would give 4.42 J/m², or less if those elements reacted in turn"]}, "run_times": ["structure search with the learned potential PET-MAD (130 atoms): 877 s on 16 vCPUs (AMD EPYC).", "r²SCAN relaxation in our DFT code (130 atoms): 157 s on 16 vCPUs (AMD EPYC).", "r²SCAN single point in our DFT code (130 atoms): 291 s on 16 vCPUs (AMD EPYC)."]}